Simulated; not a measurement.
{"material": "amorphous In₈₄Si₁₆ oxide", "nominal_atomic_percent": {"In": 32.56, "O": 61.24, "Si": 6.2}, "how_its_cells_were_made": "The learned potential PET-MAD-S 1.6 cooled 6 melts of about 98 atoms (starting temperature 3000 to 3600 K) at 67 to 230 K/ps, with its pressure corrected to DFT's, to 45% of their starting temperature, and then to 300 K in a few ps. VASP, in r²SCAN+rVV10 without spin, then relaxed each glass's atoms and volume at 0 K. Springs kept the hot anions from pairing. So fast a quench leaves more disorder than a real glass has, and the composition may really crystallise or unmix.", "cells": 6, "density": {"method": "The volume that VASP's r²SCAN+rVV10 gave after the learned potential's quench.", "known_error": "It was 4% from the measured density (root mean square) in 45 oxide glasses and dense films.", "g_per_cm3": 6.23}, "thermal_conductivity": {"method": "Calculated by the harmonic theory of Allen and Feldman, in r²SCAN+rVV10 without spin, by our plane-wave PAW DFT code. That relaxed each cell's atoms again at its volume, to 0.003 eV/Å, and found its force constants by perturbation theory, at 500 eV and Γ. They were interpolated to 4×4×4 wavevectors, with the long-ranged forces of the Born charges. A mode's diffusivity sums its couplings to the others by the heat flux, and we gave that sum's delta function a Gaussian's standard deviation of 1.1 meV, which is four spacings of the lower half of the modes. The modes have Bose–Einstein statistics, and the structure is frozen at every temperature. Anharmonicity, the long free paths of sound waves, any electrons' heat and a film's interfaces are left out.", "known_error": "It usually reads low, and it failed its check on films. For about 55 bulk oxide glasses at room temperature, it gave a median 0.8 of the measured value, and 0.65 to 1.1 for eight in ten. About a quarter of those were measured as diffusivities, which we multiplied by our own heat capacities. For 19 oxide and nitride films the median was 0.8 too, but that range was 0.5 to 1.6, and it predicted the changes between one laboratory's films no better than assuming none. In–Zn and In–Ga–Zn oxides read 0.45 to 0.75, and no oxide of Hf or Zr could be checked. Other temperatures are nearly unchecked, and the cold values can be much lower still, as Si₃N₄'s was at 100 K.", "numerical_tests": "In tests on three to fourteen oxide cells each, other k-points, a higher cutoff or HSE06 moved the value at 300 K by under 2%. Twice the atoms moved Al₂O₃'s by 2%, and SiO₂'s by −1 ± 8%. VASP's force constants, with our own sum, agreed within 3% in two cells.", "cautions": ["Some of these results are doubtful; see the notes after them."], "at_300_k_w_per_m_k": 0.715, "its_standard_error_over_the_cells": 0.01, "by_cell_at_300_k_w_per_m_k": {"1": 0.693, "2": 0.703, "3": 0.664, "4": 0.744, "5": 0.72, "6": 0.765}, "thermal_diffusivity_at_300_k_mm2_per_s": 0.297, "by_temperature_w_per_m_k": {"100 K": 0.418, "150 K": 0.54, "200 K": 0.622, "250 K": 0.677, "300 K": 0.715, "400 K": 0.761, "500 K": 0.786, "600 K": 0.8}, "notes_on_the_results": {"cautions": ["In cell 6, the Bragg reflections are near or over our limit for a glass, so there may be some crystalline order."]}}, "minimum_thermal_conductivity": {"method": "Cahill and Pohl's formula, for comparison, with the speeds of sound from Voigt's averages of VASP's r²SCAN+rVV10 elastic constants. For those a learned potential proposed how the ions follow a strain.", "known_error": "For about 75 oxides and nitrides, the value at 300 K was a median 1.0 times the measured one, and 0.7 to 1.6 for eight in ten. Such cells' Young's moduli average about a fifth under the measured ones, so the speeds are probably a tenth low.", "longitudinal_and_transverse_speeds_km_per_s": [4.99, 2.5], "at_300_k_w_per_m_k": 0.9, "at_high_temperature_w_per_m_k": 1.0}, "thermodynamics": {"method": "Our harmonic sums over the same r²SCAN+rVV10 modes of our DFT code, at constant volume.", "known_error": "They weren't checked against measurements. They leave out anharmonicity, expansion, the glass transition and the configurational entropy.", "heat_capacity_j_per_g_k": {"100 K": 0.173, "150 K": 0.25, "200 K": 0.309, "250 K": 0.353, "300 K": 0.386, "400 K": 0.428, "500 K": 0.453, "600 K": 0.468}, "vibrational_entropy_at_300_k_j_per_k_and_mole_of_atoms": 21.1, "zero_point_energy_mev_per_atom": 67.8}, "vibrations": {"method": "Our sums over the same harmonic r²SCAN+rVV10 modes and Allen–Feldman diffusivities of our DFT code, with the cells pooled. A participation ratio is 1 where all atoms share a mode's energy equally.", "known_error": "They weren't checked against measurements. In four cells of various glasses, VASP's wavenumbers agreed within about 5 cm⁻¹ (root mean square). So small a cell describes the lowest band poorly, and overstates a localised mode's participation ratio.", "columns": ["per cent of the modes", "their mean diffusivity in mm²/s", "per cent of the conductivity at 300 K", "their mean participation ratio at Γ", "per cent of the infrared intensity at Γ, by the Born charges of every cell"], "by_wavenumber_per_cm": {"0 to 100": [11.3, 0.52, 25.7, 0.24, 1.6], "100 to 200": [21.0, 0.386, 34.5, 0.34, 7.2], "200 to 300": [14.8, 0.231, 13.6, 0.36, 11.2], "300 to 400": [12.2, 0.209, 9.1, 0.28, 16.7], "400 to 500": [12.9, 0.224, 8.8, 0.27, 21.9], "500 to 600": [12.4, 0.199, 6.4, 0.24, 12.4], "600 to 700": [6.7, 0.098, 1.4, 0.11, 4.7], "700 to 800": [1.0, 0.021, 0.0, 0.03, 1.6], "800 to 900": [3.7, 0.049, 0.2, 0.05, 9.2], "900 to 1000": [2.9, 0.073, 0.2, 0.06, 9.2], "1000 to 1100": [1.0, 0.047, 0.0, 0.03, 3.8], "1100 to 1200": [0.1, 0.021, 0.0, 0.02, 0.3]}}, "dielectric_response": {"method": "Perturbation theory in r²SCAN+rVV10 by our DFT code, on a shifted 2×2×2 mesh, with the ions' part from the harmonic modes at Γ. One soft mode can dominate that part in a cell, so these are medians over every cell.", "known_error": "These weren't themselves checked against measurements. In 356 oxide cells both constants were a median 2% above those of a method in VASP, whose static constant erred by about 25% against measured oxides. That one was 1.6 to 1.8 times too high for five of nine films with much La or Zr, and only 0.4 to 0.6 of the four highest measured constants, those of Nb₂O₅, SrTa₂O₆, LaLuO₃ and a bismuth borate.", "electronic_dielectric_constant": 4.1, "static_dielectric_constant": 15.5, "mean_born_charges_e": {"In": 3.25, "O": -2.06, "Si": 3.27}}, "notes_on_the_results": {"remarks": ["1 of the 6 melts showed Bragg peaks at first, and ended amorphous only when cooled again, faster."]}, "run_times": ["r²SCAN+rVV10 relaxation, perturbation theory with a field and Allen–Feldman sums in our DFT code, 6 runs (98 atoms): 560 to 681 s each on 16 vCPUs (AMD EPYC)."]}